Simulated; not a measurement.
{"formula": "Bi6Zn3Fe4O24", "space_group": "P-1", "property": "band gap", "method": {"name": "HSE06, without phonons or spin–orbit coupling, but for the values that name the coupling", "program": "dft", "known_error": "In our tests on 44 magnetic insulators of 3d metals, HSE06 missed the measured gap, mostly an edge of absorption, by 0.7 eV on average, and was usually too wide."}, "notes": ["HSE06 can hold up moments and open a false gap in a compound that is really a metal, as many with one d electron or a mixed valence are.", "That is with the moments along c, and is only an estimate, since a magnet's band edges may be other states in the two methods.", "Coordinates of k are in the reciprocal axes of the conventional cell.", "The remaining notes are on the crystal's structure and ground state.", "r²SCAN+U can choose the wrong magnetic order, or give one to a crystal that really has none."], "caution": "The crystal's structure or ground state is in some doubt; see the notes after the results.", "structure": {"cell": {"a": 6.521, "b": 7.802, "c": 11.191, "alpha": 104.64, "beta": 97.68, "gamma": 109.6}, "sites": [["Bi", "2i", 0.1026, 0.9054, 0.6058], ["Bi", "2i", 0.3636, 0.3313, 0.2298], ["Bi", "2i", 0.3697, 0.8113, 0.1917], ["Zn", "1a", 0, 0, 0], ["Zn", "2i", 0.0293, 0.4858, 0.7006], ["Fe", "2i", 0.2623, 0.3707, 0.9087], ["Fe", "2i", 0.4737, 0.7728, 0.4841], ["O", "2i", 0.0352, 0.6718, 0.1764], ["O", "2i", 0.0413, 0.2823, 0.2935], ["O", "2i", 0.1383, 0.7036, 0.464], ["O", "2i", 0.158, 0.2658, 0.0479], ["O", "2i", 0.198, 0.1134, 0.4989], ["O", "2i", 0.2565, 0.1118, 0.786], ["O", "2i", 0.2933, 0.0261, 0.1357], ["O", "2i", 0.3242, 0.5363, 0.7987], ["O", "2i", 0.3729, 0.6154, 0.302], ["O", "2i", 0.4219, 0.6213, 0.0472], ["O", "2i", 0.4709, 0.6382, 0.5972], ["O", "2i", 0.4824, 0.0085, 0.6176]], "relaxed_in": "r²SCAN+U (U = 2.5 eV on Fe)", "starting_structure": "a calculated one from the Materials Project"}, "values": {"band_gap_eV": 1.0, "gap_type": "indirect", "valence_top_at": "zone-boundary point k = (0.5, 0, 0)", "conduction_bottom_at": "Γ", "least_direct_gap_eV": 1.07, "least_direct_gap_at": "Γ", "band_gap_with_spin_orbit_eV": 1.03, "sizes_of_the_largest_moments_within_atomic_spheres_μB": {"Fe": 3.95, "O": 0.14}}, "ground_state": {"method": "r²SCAN+U", "program": "dft", "energy_above_hull_meV_per_atom": 135, "band_gap_eV": 0.23, "band_gap_with_spin_orbit_eV": 0.26, "magnetic_order": "antiferromagnetic"}, "notes_on_the_results": {"notes": ["The gap with spin–orbit coupling is HSE06's, plus the 0.03 eV that the coupling adds to the gap in r²SCAN+U on this structure.", "The coupling changes the ground state's gap by at most a third, and on average narrows its direct gaps by under a third of the least one, so the bands are taken not to be inverted by it.", "The remaining notes are on the crystal's structure and ground state.", "The ground state's band edges weren't searched for again with spin–orbit coupling, so its gap with that may be too wide."]}, "run_times": {"this_property": ["HSE06 single point with band energies, 3 runs (37 atoms, 18 k-points, bands at 7 k-points, spin-polarised): 3.0 to 4.2 min each on 32 vCPUs (Intel Xeon), summing to 10 min.", "PBEsol+U single point, 2 runs (37 atoms, 6 k-points, spin-polarised): 30 to 33 s each on 4 vCPUs (AMD EPYC).", "PBEsol+U search for the lowest filling of the orbitals (37 atoms, 6 k-points, spin-polarised, light settings): 47 s on 4 vCPUs (AMD EPYC).", "Together these used 5.7 vCPU-hours."]}}